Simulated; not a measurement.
{"formula": "Sc8GeAs3Te4", "space_group": "R-3m", "property": "orbital make-up of the electronic states", "method": {"name": "r²SCAN, with Löwdin's projections of the states", "program": "our DFT code", "known_error": "In our tests on 61 crystals, our DFT code and VASP agreed within 0.05 eV on a centre and 1 point on a share nine times in ten, but another choice of orbitals often changes a share by 10 to 60% of itself, and typically moves a centre by 0.1 eV, or by 0.3 for an early metal's d and 0.7 for a metal's p."}, "notes": ["Our DFT code projects the states on free atoms' orbitals, made orthogonal by Löwdin's method, and our own script averages over energy, so counts and shares are approximate.", "A shell's centre is the mean energy of the middle 80% of its filled states, over all its element's atoms, and its marks are the means around their 10% and 90% points. Its count includes its share of the bonds, so a formally empty shell has one too.", "Energies are from the Fermi level, and states are counted down to −17 eV. A shell may have gaps between its marks, so its centre is a mean and needn't be a level. Weight in a distant band can pull a mark far out, and the centre too.", "Densities of states are of both spins, and are converged to about 5%, except beside narrow peaks and in dips. Those at the Fermi level are averaged over about 0.1 eV, so beside a steep edge they take in its tail.", "The rest of the states lies in shells that aren't named, such as most elements' outer s, or in no orbital, as between the atoms. Most metals' empty p shells aren't projected on, so their neighbours' counts and shares take in part of that weight.", "The d shell of Sc is wide enough to take in part of the neighbours' states, so its weight in the filled states and at the Fermi level can be too high.", "These states are calculated without spin–orbit coupling, which would split Te 5p."], "structure": {"cell": {"a": 7.983, "c": 20.022}, "sites": [["Sc", "6c", 0, 0, 0.2619], ["Sc", "18h", 0.1653, 0.8347, 0.0719], ["Ge", "3a", 0, 0, 0], ["As", "9e", 0.5, 0, 0], ["Te", "3b", 0, 0, 0.5], ["Te", "9d", 0.5, 0, 0.5]], "relaxed_in": "r²SCAN", "starting_structure": "a calculated one from the Alexandria database"}, "values": {"filled_shells": {"Sc 3d": {"electrons_per_atom": 1.8, "centre_eV": -2.85, "lower_mark_eV": null, "upper_mark_eV": -0.4}, "Ge 4s": {"electrons_per_atom": 1.4, "centre_eV": -8.79, "lower_mark_eV": -8.8, "upper_mark_eV": -7.4}, "Ge 4p": {"electrons_per_atom": 3.5, "centre_eV": -2.26, "lower_mark_eV": -4.5, "upper_mark_eV": -1.5}, "As 4s": {"electrons_per_atom": 1.6, "centre_eV": -11.5, "lower_mark_eV": -11.8, "upper_mark_eV": -10.8}, "As 4p": {"electrons_per_atom": 4.1, "centre_eV": -3.41, "lower_mark_eV": -5.0, "upper_mark_eV": -2.4}, "Te 5s": {"electrons_per_atom": 1.7, "centre_eV": -12.37, "lower_mark_eV": -13.0, "upper_mark_eV": -11.3}, "Te 5p": {"electrons_per_atom": 4.7, "centre_eV": -3.99, "lower_mark_eV": -5.5, "upper_mark_eV": -2.4}}, "states_at_the_fermi_level_per_eV_per_atom": 0.42, "mean_states_per_eV_per_atom_in_ranges_from_the_fermi_level": {"−1.5 to 0 eV": 0.17, "−0.3 to 0 eV": 0.34, "0 to 0.3 eV": 0.46, "0 to 1.5 eV": 0.9}, "shares_at_the_fermi_level_percent": {"Sc 3d": 87, "Te 5p": 4, "As 4p": 2, "Ge 4p": 1, "the rest": 5}, "states_at_the_fermi_level_per_eV_per_atom_of_its_element": {"Sc 3d": 0.73, "Ge 4s": 0.003, "Ge 4p": 0.07, "As 4s": 0.004, "As 4p": 0.048, "Te 5s": 0.003, "Te 5p": 0.071}}, "ground_state": {"method": "r²SCAN", "program": "our DFT code", "energy_above_hull_meV_per_atom": 24, "magnetic_order": "none"}, "notes_on_the_results": {"notes": ["Part of Sc 3d lies far down, among the s bands, which pull its lower mark down to −7.4 eV, so that isn't given as a value.", "Within 1.5 eV of the Fermi level the density of states, per eV and atom and averaged over about 0.1 eV, is highest (2.08) at the upper end of that range. Within 1.5 eV of the Fermi level it is lowest (0.063) at −0.90 eV."]}, "run_times": {"this_property": ["Our DFT code, r²SCAN single point with density of states (16 atoms, 6×6×6 k-mesh, 10×10×10 k-mesh for the density of states): 34 s on 16 vCPUs (AMD EPYC)."]}}